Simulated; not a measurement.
{"formula": "Ho3Rh9Sn3Si2", "space_group": "P-62m", "property": "relaxed structure and formation energy", "method": {"name": "r²SCAN", "program": "our DFT code", "known_error": "On compounds of trivalent lanthanides with 4f in the core in our tests, it missed measured volumes by 1.5% and five formation enthalpies by 0.1 eV per atom on average. Its competing phases and elements may have used any of our builds. Put on one zero, their energies agreed within 0.13 meV per atom in nine of ten, but about one magnetic run in fifty ended in another state."}, "notes": ["A learned potential took the relaxation's first steps, and DFT finished it. No distortion of lower symmetry was looked for, except any that an order of spins or orbitals brings, so the crystal may be unstable against one.", "The values with spin–orbit coupling rest on a further run, with no atom moved. All the others leave it out. The coupling's change in the states at the Fermi level is from a coarse mesh of k-points, which in our tests left it up to 0.06 per eV per atom off.", "The hull is built from a list of measured and predicted phases of these elements, in the same method. Most of those were relaxed by a learned potential and then loosely by DFT, which in a few left the potential's cell as it was.", "The states at the Fermi level are averaged over about 0.1 eV.", "A label such as Rh1 counts that element's sites, in the structure's order.", "Our list of phases has no other structure of this formula, so none was compared.", "Ho is calculated as trivalent, with its 4f electrons held in the core, so their moment and levels are left out. Its PAW file is pslibrary's, regenerated with an added f projector that was set by agreement with VASP.", "Holding 4f in the core leaves false steps in formation energy from one lanthanide to the next. The energy above the hull mostly cancels these steps. r²SCAN puts grey tin, the reference for Sn, about 0.1 eV per atom too far below white tin, the metal (against the real difference in Mehl et al., arXiv:2010.07168). So a metal's formation energy can be about 0.1 eV too high for each Sn atom, as our fit to measured intermetallics also finds, with a wide scatter. That changes its energy above the hull only where elemental Sn is a competing phase. A frozen 4f shell overstates the lanthanides' contraction.", "Its values with spin–orbit coupling are our DFT code's without it, plus the changes that VASP finds in r²SCAN, since our DFT code can't add it with our PAW files that hold 4f electrons in the core."], "structure": {"cell": {"a": 9.721, "c": 3.476}, "sites": [["Ho", "3f", 0.3991, 0, 0], ["Rh", "3g", 0.1651, 0, 0.5], ["Rh", "6k", 0.1843, 0.7015, 0.5], ["Sn", "3f", 0.7598, 0, 0], ["Si", "2c", "1/3", "2/3", 0]], "relaxed_in": "r²SCAN", "before_relaxation": {"source": "a calculated one from the Materials Project", "space_group": "P-62m", "cell": {"a": 9.819, "c": 3.504}, "sites": [["Ho", "3f", 0.4001, 0, 0], ["Rh", "3g", 0.1655, 0, 0.5], ["Rh", "6k", 0.1841, 0.7014, 0.5], ["Sn", "3f", 0.7606, 0, 0], ["Si", "2c", "1/3", "2/3", 0]]}}, "values": {"formation_energy_eV_per_atom": -0.956, "energy_above_hull_meV_per_atom": 0, "band_gap_eV": 0.0, "states_at_fermi_level_per_eV_per_atom": 0.18, "unenhanced_sommerfeld_coefficient_mJ_per_K2_per_mol_of_atoms": 0.43, "density_g_per_cm3": 10.7, "volume_Å3_per_atom": 16.73, "magnetic_order_without_4f_moments": "none", "formation_energy_with_spin_orbit_eV_per_atom": -0.952, "band_gap_with_spin_orbit_eV": 0.0, "states_at_fermi_level_with_spin_orbit_per_eV_per_atom": 0.18, "dimensions_of_bonding": 3, "is_polar": false, "nearest_neighbours_Å": {"Rh–Si": 2.39, "Rh–Sn": 2.7, "Ho–Rh": 2.86}, "neighbours": {"Ho": "10 Rh (2 at 2.86, 4 at 3.10 and 4 at 3.12 Å), 2 Si at 2.97 Å, 2 Sn at 3.38 Å and 2 Ho at 3.48 Å [1 more Sn at 3.51 Å]", "Rh1": "4 Sn at 2.70 Å, 4 Rh (2 at 2.78 and 2 at 3.00 Å) and 2 Ho at 2.86 Å", "Rh2": "2 Si at 2.39 Å (93° apart), 2 Sn at 2.75 Å, 4 Rh (2 at 2.85, 1 at 3.00 and 1 at 3.10 Å) and 4 Ho (2 at 3.10 and 2 at 3.12 Å)", "Sn": "8 Rh (4 at 2.70 and 4 at 2.75 Å) and 2 Ho at 3.38 Å [1 more Ho at 3.51 Å]", "Si": "6 Rh at 2.39 Å and 3 Ho at 2.97 Å"}, "shortest_distances_of_other_pairs_Å": {"Sn–Sn": 3.48, "Si–Si": 3.48, "Sn–Si": 3.78}, "lowest_mixture_of_other_formulas": [{"formula": "HoRh4Si2", "space_group": "Pnma", "share_of_atoms": 0.412, "formation_energy_eV_per_atom": -1.031, "structure_is_from": "OQMD"}, {"formula": "HoRh3Sn2", "space_group": "P6_3/mmc", "share_of_atoms": 0.353, "formation_energy_eV_per_atom": -0.792, "structure_is_by_analogy": true}, {"formula": "HoRh2Sn", "space_group": "Fm-3m", "share_of_atoms": 0.235, "formation_energy_eV_per_atom": -0.867, "structure_is_from": "the Materials Project"}], "energy_above_that_mixture_meV_per_atom": -48}, "notes_on_the_results": {"notes": ["The formation energy is relative to hcp Ho (taken without spin, though weak 5d moments would lower that metal by about 20 meV per atom in r²SCAN with 4f frozen), fcc Rh, grey Sn and diamond Si.", "The relaxed crystal is itself among the listed phases, one from the Materials Project, and the Materials Project or the COD lists a sample in its space group.", "No lower state came from starting with parallel spins.", "Its electrons could fill whole bands, but these overlap the next by at least 1.63 eV."]}, "run_times": {"relaxation_and_ground_state": ["The learned potential PET-OMat, first guess at the structure, which DFT may not use (17 atoms): 11 s on 4 vCPUs (AMD EPYC).", "Our DFT code, r²SCAN single point, 5 runs (17 atoms): from 22 s (160 k-points, light settings) to 51 s (350 k-points) on 4 vCPUs (AMD EPYC), summing to 3.2 min.", "Our DFT code, r²SCAN relaxation (17 atoms, 176 k-points, 5 steps): 20 s on 16 vCPUs (AMD EPYC).", "Our DFT code, r²SCAN single point with band energies (17 atoms, 176 k-points, bands at 104 k-points): 26 s on 16 vCPUs (AMD EPYC)."]}}